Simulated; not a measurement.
{"formula": "BaAuZn3", "space_group": "I4mm", "property": "electric field gradients and quadrupole couplings", "method": {"name": "r²SCAN", "program": "dft", "known_error": "These runs use's own PAW data, which differ from the ground state's."}, "notes": ["The gradients are for atoms at rest. Vzz is the tensor's principal value of largest size. A coupling is the size of eQVzz/h, for the isotope's tabulated quadrupole moment Q (Stone, IAEA, INDC(NDS)-0833, 2021). A site's number counts its element's sites in the structure's order.", "Spin–orbit coupling is left out, which can move the gradients at and beside Au. In our tests it moved some heavy elements' by next to nothing, and Bi's in Bi₂Se₃ by over half."], "caution": "Some of these results are doubtful; see the notes after them.", "values": {"sites": {"Ba": {"Vzz_1e21_V_per_m2": 2.05, "asymmetry": 0.0, "isotope": "137Ba", "quadrupole_coupling_size_MHz": 11.7, "highest_NQR_line_MHz": 5.85}, "Au": {"Vzz_1e21_V_per_m2": -10.4, "asymmetry": 0.0, "Vzz_axis": "along c (towards a neighbouring Zn)", "isotope": "197Au", "quadrupole_coupling_size_MHz": 137, "highest_NQR_line_MHz": 68.7}, "Zn1": {"Vzz_1e21_V_per_m2": -0.86, "asymmetry": 0.0, "isotope": "67Zn", "quadrupole_coupling_size_MHz": 2.52, "highest_NQR_line_MHz": 0.757}, "Zn2": {"Vzz_1e21_V_per_m2": 2.03, "asymmetry": 0.12, "isotope": "67Zn", "quadrupole_coupling_size_MHz": 5.99, "highest_NQR_line_MHz": 1.79}}}, "structure": {"cell": {"a": 4.543, "c": 10.743}, "sites": [["Ba", "2a", 0, 0, 0], ["Au", "2a", 0, 0, 0.3797], ["Zn", "2a", 0, 0, 0.6326], ["Zn", "4b", 0, 0.5, 0.2484]], "relaxed_in": "r²SCAN", "starting_structure": "a calculated one from the Alexandria database"}, "ground_state": {"method": "r²SCAN", "program": "dft", "energy_above_hull_meV_per_atom": 54, "magnetic_order": "none"}, "notes_on_the_results": {"notes": ["By Löwdin's projections in the DFT code, Au's d orbitals hold 9.75 electrons, and dxy + dx²−y² − (dxz + dyz)/2 − dz² is −0.02, with z along the axis of Vzz. These counts move charge from anions to cations, so they compare only between sites with like neighbours, and to about 0.03 electron. A positive imbalance makes Vzz more positive, but uneven p orbitals, which aren't counted, often outweigh it.", "The gradient at Au is less sure than the known error says. Those of linear gold(I) were 11 to 38% too small, and those of square-planar gold(III) up to 1.9 mm/s off, most of all where the measured one is near zero.", "At Ba, Zn1 and Zn2, a coarser mesh of k-points may change the gradient by up to a quarter, or by 0.04 × 10²¹ V/m² where it is small."]}, "run_times": {"this_property": ["r²SCAN single point with electric field gradients (5 atoms, 3,888 k-points): 38 s on 4 vCPUs (Intel Xeon).", "r²SCAN single point with electric field gradients on a coarser k-mesh as a check (5 atoms, 1,600 k-points): 23 s on 4 vCPUs (Intel Xeon).", "r²SCAN single point (5 atoms, 864 k-points): 19 s on 4 vCPUs (AMD EPYC).", "Together these used 5.3 vCPU-minutes."]}}